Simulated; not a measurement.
{"formula": "Mg2TiTaN4", "space_group": "P2/m", "property": "orbital make-up of the electronic states", "method": {"name": "r²SCAN, with Löwdin's projections of the states", "program": "our DFT code", "known_error": "In our tests on 61 crystals, our DFT code and VASP agreed within 0.05 eV on a centre and 1 point on a share nine times in ten, but another choice of orbitals often changes a share by 10 to 60% of itself, and typically moves a centre by 0.1 eV, or by 0.3 for an early metal's d and 0.7 for a metal's p."}, "notes": ["Our DFT code projects the states on free atoms' orbitals, made orthogonal by Löwdin's method, and our own script averages over energy, so counts and shares are approximate.", "A shell's centre is the mean energy of the middle 80% of its filled states, over all its element's atoms, and its marks are the means around their 10% and 90% points. Its count includes its share of the bonds, so a formally empty shell has one too.", "What a shell has below the lowest energy that is counted, as in the 2s bands of N, O and F, is left out, so its count can be short.", "Energies are from the Fermi level, and states are counted down to −12 eV. A shell may have gaps between its marks, so its centre is a mean and needn't be a level. Weight in a distant band can pull a mark far out, and the centre too.", "Densities of states are of both spins, and are converged to about 5%, except beside narrow peaks and in dips. Those at the Fermi level are averaged over about 0.1 eV, so beside a steep edge they take in its tail.", "The rest of the states lies in shells that aren't named, such as most elements' outer s, or in no orbital, as between the atoms. Most metals' empty p shells aren't projected on, so their neighbours' counts and shares take in part of that weight.", "These states are calculated without spin–orbit coupling, which would split Ta 5d."], "values": {"filled_shells": {"Ti 3d": {"electrons_per_atom": 2.3, "centre_eV": -4.38, "lower_mark_eV": -6.9, "upper_mark_eV": -0.5}, "Ta 5d": {"electrons_per_atom": 2.9, "centre_eV": -5.45, "lower_mark_eV": -7.4, "upper_mark_eV": -1.5}, "N 2p": {"electrons_per_atom": 4.5, "centre_eV": -4.75, "lower_mark_eV": -7.0, "upper_mark_eV": -2.9}}, "states_at_the_fermi_level_per_eV_per_atom": 0.25, "mean_states_per_eV_per_atom_in_ranges_from_the_fermi_level": {"−1.5 to 0 eV": 0.083, "−0.3 to 0 eV": 0.21, "0 to 0.3 eV": 0.3, "0 to 1.5 eV": 0.4}, "shares_at_the_fermi_level_percent": {"Ti 3d": 42, "Ta 5d": 30, "N 2p": 22, "the rest": 6}, "states_at_the_fermi_level_per_eV_per_atom_of_its_element": {"Ti 3d": 0.85, "Ta 5d": 0.59, "N 2p": 0.11}}, "structure": {"cell": {"a": 5.253, "b": 3.037, "c": 5.357, "beta": 108.99}, "sites": [["Mg", "1a", 0, 0, 0], ["Mg", "1e", 0.5, 0.5, 0], ["Ti", "1f", 0, 0.5, 0.5], ["Ta", "1g", 0.5, 0, 0.5], ["N", "2m", 0.2454, 0, 0.7345], ["N", "2n", 0.2538, 0.5, 0.2616]], "relaxed_in": "r²SCAN", "starting_structure": "a calculated one from the Alexandria database"}, "ground_state": {"method": "r²SCAN", "program": "our DFT code", "energy_above_hull_meV_per_atom": 37, "magnetic_order": "none"}, "notes_on_the_results": {"notes": ["Within 1.5 eV of the Fermi level the density of states, per eV and atom and averaged over about 0.1 eV, is highest (0.59) at +0.60 eV. Unaveraged, it is under 0.002, as in a gap or a very light band, from about −1.84 to −1.14 eV."]}, "run_times": {"this_property": ["Our DFT code, r²SCAN single point with density of states (8 atoms, 588 k-points, 3,718-point k-mesh for the density of states): 27 s on 16 vCPUs (AMD EPYC)."]}}